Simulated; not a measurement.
{"formula": "C10H13N5O4", "space_group": "P2_1", "property": "effective masses", "method": {"name": "r²SCAN+rVV10 without spin–orbit coupling or phonons, as the bare bands' conductivity masses, averaged over each edge's carriers at 300 K", "program": "The DFT code and BoltzTraP2 26.3.1"}, "notes": ["A carrier's mass is the harmonic mean over directions.", "The distance to the next band is the least at one k-point, among the states within 0.1 eV of the edge.", "A density-of-states mass gives the effective density of states at 300 K, and can lie under the conductivity mass where a band isn't parabolic.", "Values are capped at 50 mₑ. A heavier mass is only rough, and the interpolation's noise can make it far too light.", "Coordinates of k are in the reciprocal axes of the conventional cell.", "The remaining notes are on the crystal's structure and ground state.", "In a crystal of molecules, the gap in r²SCAN+rVV10 was typically 35 to 45% narrower than by G₀W₀ in our tests."], "structure": {"cell": {"a": 4.394, "b": 11.339, "c": 11.431, "beta": 90.91}, "sites": [["C", "2a", 0.0354, 0, 0.4183], ["C", "2a", 0.1881, 0.9588, 0.3103], ["C", "2a", 0.3285, 0.7061, 0.9679], ["C", "2a", 0.3273, 0.78, 0.7661], ["C", "2a", 0.3657, 0.8605, 0.2921], ["C", "2a", 0.3407, 0.2965, 0.8873], ["C", "2a", 0.3541, 0.4558, 0.2895], ["C", "2a", 0.3483, 0.3684, 0.0885], ["C", "2a", 0.446, 0.7598, 0.3693], ["C", "2a", 0.4527, 0.3685, 0.2003], ["H", "2a", 0.0089, 0.1723, 0.397], ["H", "2a", 0.0995, 0.9425, 0.4913], ["H", "2a", 0.0728, 0.6405, 0.8313], ["H", "2a", 0.1149, 0.3358, 0.8852], ["H", "2a", 0.2128, 0.4958, 0.5926], ["H", "2a", 0.1859, 0.1825, 0.5743], ["H", "2a", 0.1784, 0.5137, 0.2532], ["H", "2a", 0.1871, 0.4337, 0.0562], ["H", "2a", 0.2651, 0.4107, 0.3661], ["H", "2a", 0.3045, 0.6841, 0.3436], ["H", "2a", 0.3874, 0.7823, 0.4594], ["H", "2a", 0.333, 0.2101, 0.8469], ["H", "2a", 0.4529, 1.0097, 0.6809], ["O", "2a", 0.1273, 0.1169, 0.4467], ["O", "2a", 0.2191, 0.6435, 0.0433], ["O", "2a", 0.2189, 0.7712, 0.6657], ["O", "2a", 0.2403, 0.2336, 0.6411], ["N", "2a", 0.1768, 0.0216, 0.2093], ["N", "2a", 0.2351, 0.7045, 0.8532], ["N", "2a", 0.339, 0.9693, 0.1297], ["N", "2a", 0.4518, 0.871, 0.1793], ["N", "2a", 0.4431, 0.2877, 0.0072]], "relaxed_in": "r²SCAN+rVV10", "starting_structure": "a measured one from the Crystallography Open Database"}, "values": {"electron_mass_mₑ": 17, "electron_masses_by_direction_mₑ": {"along a": 7.4, "along b": 24, "along c": "over 50"}, "electron_density_of_states_mass_mₑ": 16, "effective_density_of_conduction_states_at_300_K_per_cm3": 1.7e+21, "conduction_bottom_at": "near k = (0.1, 0.06, 0.28)", "distance_to_the_next_conduction_band_eV": 0.0, "hole_mass_mₑ": 17, "hole_masses_by_direction_mₑ": {"along b": 5.8, "at 2° from a": "over 50", "at 2° from the normal to the ab plane": "over 50"}, "hole_density_of_states_mass_mₑ": 14, "effective_density_of_valence_states_at_300_K_per_cm3": 1.4e+21, "valence_top_at": "zone-boundary point k = (0.5, 0, 0)", "distance_to_the_next_valence_band_eV": 0.0}, "ground_state": {"method": "r²SCAN+rVV10", "program": "dft", "energy_above_hull_meV_per_atom": 232, "magnetic_order": "none"}, "notes_on_the_results": {"notes": ["Electrons, whose edge lies at a point near k = (0.1, 0.06, 0.28): 7.39 mₑ along a, 24.5 along b and 2100 along c, with a harmonic mean of 17.0. Their density-of-states mass, with all bands and valleys, is 16.4 mₑ. At the edge's own wavevector, the next band lies 0.05 eV higher. Among the states within 0.1 eV of the edge, that vertical distance falls to zero.", "Holes, whose edge lies at the zone-boundary point k = (0.5, 0, 0): 5.83 mₑ along b, 190 at 2° from a and 1100 at 2° from the normal to the ab plane, with a harmonic mean of 16.9. Their density-of-states mass, with all bands and valleys, is 14.5 mₑ. At the edge's own wavevector, the next band lies 0.14 eV lower. Among the states within 0.1 eV of the edge, that vertical distance falls to zero.", "The remaining notes are on the crystal's structure and ground state.", "Its volume ends 5% smaller than in the measured structure from which it began. The calculation leaves out thermal and zero-point expansion."], "on_the_method": {"known_error": "We have no test on crystals of molecules or on bands as narrow as its electrons' and holes', whose masses depend strongly on the functional, and whose real carriers often hop as small polarons."}}, "run_times": {"this_property": ["r²SCAN+rVV10 single point with band energies, 6 runs (64 atoms, 20 k-points): from 15 s (bands at 32 k-points) to 3.2 min (bands at 320 k-points) on 16 vCPUs, summing to 6.5 min.", "BoltzTraP2, band interpolation and Boltzmann transport (64 atoms, 6 bands, 332 irreducible k-points): 4 s on 4 vCPUs (Intel Xeon).", "Together these used 1.7 vCPU-hours."]}}